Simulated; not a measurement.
{"formula": "AlH2P3O10·2H2O", "space_group": "P2/c", "property": "relaxed structure and formation energy", "method": {"name": "r²SCAN+rVV10", "program": "dft", "known_error": "On layered crystals in our tests, it missed measured formation enthalpies by 0.08 eV per atom and volumes by 1.9% on average. Its competing phases and elements may have used any of our builds. Put on one zero, their energies agreed within 0.13 meV per atom in nine of ten, but about one magnetic run in fifty ended in another state."}, "notes": ["The hull is built from a list of measured and predicted phases of these elements, in the same method. Most of those were relaxed by a learned potential and then loosely by DFT, which in a few left the potential's cell as it was.", "The formation energy leaves out zero-point energy, which matters with so much hydrogen.", "A label such as H1 counts that element's sites, in the structure's order.", "The formation energy is relative to fcc Al, H₂ molecules, black P (measured enthalpies usually start from red P or else from white P, which lies higher) and O₂ molecules.", "A real form can lie above another if it is made at high pressure or temperature. DFT can also misrank two forms, as r²SCAN puts rutile above anatase, and hcp Co above bcc.", "The gap in r²SCAN+rVV10 is typically 20 to 30% too narrow, by our tests."], "values": {"formation_energy_eV_per_atom": -1.99, "energy_above_hull_meV_per_atom": 9, "cohesive_energy_eV_per_atom": 4.83, "band_gap_eV": 6.46, "gap_is_direct": true, "least_direct_gap_eV": 6.46, "density_g_per_cm3": 2.42, "volume_Å3_per_atom": 9.9, "magnetic_order": "none", "dimensions_of_bonding": 2, "is_polar": false, "nearest_neighbours_Å": {"H–O": 0.97, "P–O": 1.49, "Al–O": 1.86}, "neighbours": {"Al": "6 O (2 at 1.86 and 4 at 1.88 Å) [AlO₆ octahedron]", "H1": "1 O at 0.97 Å, facing 1 O at 1.94 Å (O–H···O 148°)", "H2": "1 O at 1.05 Å, facing 1 O at 1.45 Å (O–H···O 177°)", "H3": "1 O at 0.97 Å, facing 1 O at 2.07 Å (O–H···O 170°)", "P1 and P2": "4 O at 1.49 to 1.62 Å", "O1, O3 and O4": "1 P at 1.49 to 1.50 Å and 1 Al at 1.86 to 1.88 Å (P–O–Al 133 to 138°)", "O2": "2 P at 1.58 and 1.62 Å (133° apart)", "O5": "1 H at 1.05 Å and 1 P at 1.54 Å", "O6": "2 H at 0.97 Å (107° apart)"}, "lowest_mixture_of_other_formulas": [{"formula": "Al(HPO4)(H2PO4)·H2O", "space_group": "P2_1/c", "share_of_atoms": 0.442, "formation_energy_eV_per_atom": -2.006, "structure_is_from": "the Materials Project"}, {"formula": "AlH2P3O10", "space_group": "P2_1/c", "share_of_atoms": 0.312, "formation_energy_eV_per_atom": -2.326, "structure_is_from": "the Materials Project"}, {"formula": "(H3PO4)2·H2O", "space_group": "P2_1/c", "share_of_atoms": 0.247, "formation_energy_eV_per_atom": -1.559, "structure_is_from": "the Materials Project"}], "energy_above_that_mixture_meV_per_atom": 5}, "measured": ["Measured at an unlisted temperature: a = 7.966 Å, b = 4.918 Å, c = 11.635 Å and β = 95.85° (Rishi et al., Chemical Communications, 2006; COD 7100707). The relaxed volume is 3.9% smaller. In the measured cell, the relaxed fractional coordinates put every atom but H within 0.30 Å of its measured place, and every H within 0.45 Å. A measured place of H is often rough, above all where it was found with X-rays, which hardly see H and put it too near the atom that it is bonded to.", "Measured on Al(H2PO4)3 (phase not stated): density 2.19 g/cm³ (powder, 298 K).", "Measured on Al(H2PO4)3 (rhombohedral, R-3c): density 2.37 g/cm³ (single crystal, measured density).", "Measured: volume 10.31 Å³/atom (296 K, diffraction)."], "structure": {"cell": {"a": 7.781, "b": 4.854, "c": 11.622, "beta": 96.88}, "sites": [["Al", "2a", 0, 0, 0], ["H", "4g", 0.2995, 0.0876, 0.3762], ["H", "4g", 0.4946, 0.3707, 0.1339], ["H", "4g", 0.4755, 0.0565, 0.8627], ["P", "2e", 0, 0.759, 0.25], ["P", "4g", 0.2244, 0.4949, 0.0968], ["O", "4g", 0.0711, 0.0807, 0.8548], ["O", "4g", 0.1487, 0.4381, 0.718], ["O", "4g", 0.1429, 0.3091, 0.5062], ["O", "4g", 0.1917, 0.1953, 0.0723], ["O", "4g", 0.4206, 0.4493, 0.623], ["O", "4g", 0.4107, 0.1131, 0.3481]], "relaxed_in": "r²SCAN+rVV10", "before_relaxation": {"source": "a measured one from the Crystallography Open Database", "space_group": "P2/c", "cell": {"a": 7.966, "b": 4.918, "c": 11.635, "beta": 95.85}, "sites": [["Al", "2a", 0, 0, 0], ["H", "4g", 0.335, 0.051, 0.404], ["H", "4g", 0.4554, 0.37, 0.131], ["H", "4g", 0.469, 0.092, 0.849], ["P", "2e", 0, 0.7627, 0.25], ["P", "4g", 0.2175, 0.4978, 0.0958], ["O", "4g", 0.0695, 0.0815, 0.8533], ["O", "4g", 0.1428, 0.4335, 0.717], ["O", "4g", 0.1448, 0.3005, 0.5079], ["O", "4g", 0.18, 0.2066, 0.0697], ["O", "4g", 0.4078, 0.4637, 0.6231], ["O", "4g", 0.4275, 0.0743, 0.3652]]}}, "notes_on_the_results": {"notes": ["DFT reaches this structure both by itself and after a learned potential has taken the relaxation's first steps. No distortion of lower symmetry was looked for, except any that an order of spins or orbitals brings, so the crystal may be unstable against one.", "Through its 6 O, Al shares corners with 6 P. Through its 4 O, P1 shares corners with 2 Al and 2 P (P–O–P 133°). Through its 4 O, P2 shares corners with 2 Al and 1 P (P–O–P 133°).", "The strongest bonds, judged by their lengths, form layers and separate H₂O groups, and the shortest contact between those is H–O at 1.45 Å. Between atoms other than H it is O–O at 2.50 Å.", "The crystal lies 9 meV per atom above another structure of this formula, one built by analogy with a form of ScH₆P₃O₁₂, in space group R3c. That structure has a formation energy of −1.999 eV per atom and 10.0 Å³ per atom, and is listed with 44 atoms in its primitive cell. On its own mesh of k-points, that structure's gap is 6.4 eV in r²SCAN+rVV10.", "The relaxed crystal is itself among the listed phases, one from the Materials Project, and the Materials Project or the COD lists a sample in its space group.", "No moments survive from a start with parallel spins.", "The band gap is direct, at Γ."]}, "run_times": {"relaxation_and_ground_state": ["The learned potential PET-MAD, first guess at the structure, which DFT may not use (44 atoms): 17 s on 4 vCPUs (Intel Xeon).", "r²SCAN+rVV10 single point, 2 runs (44 atoms, 24 k-points, spin-polarised): 10 to 13 s each on 16 vCPUs (AMD EPYC).", "r²SCAN+rVV10 relaxation, 4 runs (44 atoms): from 11 s (18 k-points, 6 steps) to 24 s (24 k-points, 12 steps) on 16 vCPUs (AMD EPYC), summing to 62 s.", "r²SCAN+rVV10 single point with band energies, 2 runs (44 atoms, 24 k-points): 8 s (bands at 5 k-points) and 14 s (bands at 64 k-points) on 16 vCPUs (AMD EPYC).", "Together these used 30 vCPU-minutes."]}}